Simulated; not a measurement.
{"formula": "NaNiFeF6", "space_group": "P-31c", "property": "electric field gradients and quadrupole couplings", "method": {"name": "r²SCAN+U (U = 2.4 eV on Ni and 2.5 eV on Fe)", "program": "our DFT code", "known_error": "In our tests on 74 crystals, none a known magnet or with a U, 83 quadrupole couplings lay typically 10% from the measured ones, but small ones can be far off, and in four salts with nearly degenerate d orbitals Fe's Mössbauer splittings were mostly 1.6 to 3 times too large."}, "notes": ["The gradients are for atoms at rest. Vzz is the tensor's principal value of largest size. A coupling is the size of eQVzz/h, for the isotope's tabulated quadrupole moment Q (Stone, IAEA, INDC(NDS)-0833, 2021).", "The gradient at Ni is less sure than the known error says. In our repeats of gradients over 0.3 × 10²¹ V/m² that passed our other checks, our DFT code's and VASP's sizes differed by over a quarter at 17 of 48 sites of Ni and 12 of 44 of Ir, against 4% of all others.", "The gradients are those of the magnetic state, whose order, uneven filling of the orbitals or slight distortion can give a site a gradient or an asymmetry that the structure's symmetry forbids. Where it makes a site's atoms differ, the largest is given. An NQR line leaves out the hyperfine field of that order, which would split it.", "The remaining notes are on the crystal's structure and ground state.", "In our tests on five chlorides and bromides, the gap in r²SCAN with a U was up to 1.5 eV too narrow. We have tested no fluoride, whose gap may be several eV too narrow.", "r²SCAN+U can choose the wrong magnetic order, or give one to a crystal that really has none."], "caution": "The crystal's structure or ground state is in some doubt; see the notes after the results.", "structure": {"cell": {"a": 5.208, "c": 9.674}, "sites": [["Na", "2b", 0, 0, 0], ["Ni", "2c", "1/3", "2/3", 0.25], ["Fe", "2d", "2/3", "1/3", 0.25], ["F", "12i", 0.0092, 0.365, 0.6403]], "relaxed_in": "r²SCAN+U (U = 2.4 eV on Ni and 2.5 eV on Fe)", "starting_structure": "a calculated one from the Alexandria database"}, "values": {"sites": {"Na": {"Vzz_1e21_V_per_m2": -0.065, "asymmetry": 0.0, "Vzz_axis": "along c", "isotope": "23Na", "quadrupole_coupling_size_MHz": 0.164, "highest_NQR_line_MHz": 0.082}, "Ni": {"Vzz_1e21_V_per_m2": 0.29, "asymmetry": 0.0, "isotope": "61Ni", "quadrupole_coupling_size_MHz": 1.12, "highest_NQR_line_MHz": 0.56}, "Fe": {"Vzz_1e21_V_per_m2": 1.9, "asymmetry": 0.0}, "F": {"Vzz_1e21_V_per_m2": -6.64, "asymmetry": 0.54}}}, "ground_state": {"method": "r²SCAN+U", "program": "our DFT code", "energy_above_hull_meV_per_atom": 14, "magnetic_order": "antiferromagnetic", "kind_of_order_is_decided_in_this_method": false}, "notes_on_the_results": {"notes": ["The remaining notes are on the crystal's structure and ground state.", "The magnetic order is undecided, since the lowest states are too close to rank with confidence."]}, "run_times": {"this_property": ["Our DFT code, r²SCAN+U single point with electric field gradients (18 atoms, 196 k-points, spin-polarised): 45 s on 16 vCPUs (Intel Xeon)."]}}